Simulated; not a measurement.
{"formula": "LaRh3Sn2", "space_group": "P6mm", "property": "optical response and colour of a metal", "method": {"name": "r²SCAN", "program": "dft", "known_error": "In our tests on 21 metals, its reflectance near 633 nm missed the measured one by 4 percentage points in the median, but by 19 to 28 in copper, TiN and AuAl₂, and in an earlier test by 38 in VN."}, "notes": ["The spectrum is that of independent particles, without local fields or spin–orbit coupling. The free electrons' damping isn't calculated, but taken as 0.1 eV. The transitions between bands are smeared by 0.1 eV, and their lifetimes, which would smooth peaks and dips, are left out.", "A reflectance is a flat surface's at normal incidence, and the colour is that of its mirror reflection in daylight. They and ε are means over polarisations. The film is free-standing and has that mean ε, and the sunlight is AM1.5G. The sphere is far smaller than the wavelength, and a value for a range is a mean over photon energy.", "r²SCAN misplaces the f levels of La, so the transitions from or to them are unreliable.", "The lowest plasmon is taken as the first energy at which ε₁ rises through zero with an ε₂ under 2, or under 5 if that zero is sharp. The strongest peak of energy loss can lie far higher. Over 8 eV ε₁ often grazes zero, so the plasmon can be many eV wide, and another zero could have counted. Its energy hasn't been tested against measurement."], "caution": "The crystal's structure or ground state is in some doubt; see the notes after the results.", "structure": {"cell": {"a": 5.789, "c": 4.201}, "sites": [["La", "1a", 0, 0, 0], ["Rh", "3c", 0.5, 0, 0.2147], ["Sn", "2b", "1/3", "2/3", 0.708]], "relaxed_in": "r²SCAN", "starting_structure": "a guess, made by putting other elements into another crystal's structure, and relaxing or resizing it with learned potentials"}, "values": {"unscreened_plasma_energy_of_free_electrons_eV": 4.46, "least_unscreened_plasma_energy_over_polarisations_eV": 3.25, "polarisation_of_plasmon_and_onset": "along c", "lowest_plasmon_eV": 10.92, "interband_onset_eV": null, "reflectance_percent": {"450 nm": 42, "550 nm": 48, "633 nm": 57, "650 nm": 58}, "permittivity_at_633_nm": {"ε1": -3.3, "ε2": 15}, "interband_ε2": {"0.5 eV": 22, "0.75 eV": 17, "1 eV": 28, "1.25 eV": 31, "1.5 eV": 23, "2 eV": 14, "3 eV": 9.4, "5 eV": 11}, "plasmonic_quality_−ε1/ε2_at_633_nm": 0.22, "colour_CIELAB": {"L*": 75, "a*": 5, "b*": 8, "C*": 9}, "sunlight_absorbed_by_an_opaque_piece_percent": 47, "daylight_through_a_10_nm_film_percent": 37, "width_of_hyperbolic_range_eV": 0.0, "absorption_of_a_small_sphere_in_water_um2_per_um3": {"400 to 700 nm": 18, "700 to 1350 nm": 4.7}, "mean_interband_ε2_from_800_to_2500_nm": 24}, "ground_state": {"method": "r²SCAN", "program": "dft", "energy_above_hull_meV_per_atom": 0, "magnetic_order": "none"}, "notes_on_the_results": {"notes": ["The free electrons' plasma energy is 4.46 eV (3.2 across c and 6.2 along c). The plasmon is given for light polarised along c, where the crystal conducts best. That polarisation's ε₁ first rises through zero at 0.88 eV, but with an ε₂ of 35 that is too damped to count as a plasmon. The lowest zero that is sharp, or has little loss, is the plasmon at 10.92 eV.", "Up to 8 eV, the mean ε₂ of the transitions between bands has local peaks of 30 at 1.2 eV and 12 at 4.3 eV. For light polarised along c, the ε₂ of the transitions between bands is already over 1 at 0.3 eV, the lowest energy that is looked at, so no onset is given. A clear window, in which it stays under 1 just above the plasmon, is looked for only where the plasmon lies under 5 eV.", "At 633 nm, by axis, ε is 1.9 + 17i across c and −13 + 11i along c. Depending on the polarisation, it reflects 49% across c and 73% along c, a contrast of 24 points.", "Between 0.5 and 5 eV, a small sphere of it in water absorbs with its most prominent peak at 3.00 eV, where its cross-section for each volume is 25 μm² per μm³ and ε is −0.07 + 8.6i for the polarisation that absorbs most. By 5 eV that cross-section has risen further, to 46. The sphere's plasmon needs ε₁ near −3.5 and a small ε₂.", "From 1.07 eV to 3.00 eV, ε₁ is negative for one polarisation and positive for another, and that is the widest of several such stretches. But to count as hyperbolic it has to be larger in size than ε₂ in both, and no such range is 0.05 eV wide. Within that stretch it comes nearest at 2.44 eV, where ε is 5.6 + 11i across c and −3.8 + 7.8i along c.", "The remaining notes are on the crystal's structure and ground state.", "The crystal's relaxation moved far from the starting structure."]}, "run_times": {"this_property": ["r²SCAN single point with independent-particle optics (6 atoms, 640 k-points, 109 bands, k·p interpolation between the k-points): 78 s on 4 vCPUs (AMD EPYC)."]}}